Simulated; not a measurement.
{"title": "Mo dissolved in NiSi₂", "series": ["Guests in NiSi₂, between the sites", "Guests in NiSi₂, on the Ni site", "Guests in NiSi₂, on the Si site", "Mo in silicides, between the sites", "Mo in silicides, on a metal's site", "Mo in silicides, on a non-metal's site"], "method": "Plane-wave PAW DFT in our DFT code, in a neutral periodic cell of the ideal crystal, of fixed size, at 0 K, with no zero-point energy or spin–orbit coupling. The learned potentials PET-MAD-S 1.6 and PET-OMat-S 1.0 proposed starting structures, and give none of the values. r²SCAN relaxed them with quicker settings: a 2×2×2 k-mesh, a smearing of 0.2 eV, coarser grids, larger cores for a host's late metals, and plane waves that fade out around 390 eV. r²SCAN's energies are single points at those structures, on a 5×5×5 mesh (interpolated from a coarser one) with that cutoff at 510 eV and a search for lower electronic and magnetic states, and are extrapolated from a smearing of 0.1 eV to none. PBEsol, RPBE and optB86b-vdW gave single points on the coarse mesh, with spin only where r²SCAN has moments and with those structures stretched to each one's own lattice, and take r²SCAN's correction for the mesh.", "definitions": "A solution energy is that of putting one guest atom in the crystal, and is positive where that costs energy. The guest comes from body-centred cubic Mo. A removed host atom goes to a reservoir at either of two limits. Each is where the host meets that pure element (face-centred cubic Ni; diamond-cubic Si) or, if that comes first, where the other element's vacancies cost nothing. Each method has its own limits, which are named as in r²SCAN. These are outer bounds, which ignore antisites, the host's other compounds and any that the guest would form. A relaxation volume is by how much the defect would swell a free crystal, from the cell's pressure. The strain energy is roughly what that swelling would take off the solution energy, and hasn't been taken off. A route's highest saddle includes the making of any vacancy, and so is its activation energy in equilibrium, along its easiest direction. Routes and sites that aren't listed aren't compared, and may be lower.", "known_errors": "These solution energies haven't been checked against measurements. Interstitials' barriers in compounds haven't been checked against measurements. In compounds, activation energies were on average 51% off the measured ones, and 9 of 10 were too high. That misses our mark for the values. In tests, a final mesh 1.6 times as dense moved 9 solution energies by 0.03 eV on average (0.9% of their size, and 0.06 eV at most). Cells of twice the size moved 15 solution energies by 0.05 eV on average (1.4% of their size, and 0.19 eV at most). VASP in our DFT code's place moved 9 solution energies by 0.01 eV on average (0.3% of their size, and 0.03 eV at most).", "doubts": ["Some of these results are doubtful; see the notes after them."], "host": {"name": "NiSi₂", "structure": "fluorite", "space_group": "Fm-3m (225)", "r²SCAN lattice constants, Å": [5.386, 5.386, 5.386], "r²SCAN bulk modulus, GPa": 161, "supercell": "192 sites, at least 15.23 Å from their images", "formation energy, eV per atom": {"r²SCAN": -0.35, "PBEsol": -0.45, "RPBE": -0.31, "optB86b-vdW": -0.33}, "r²SCAN mean Bader charges, e": {"Ni": -0.97, "Si": 0.49}, "r²SCAN chemical potentials, in eV from the pure elements'": {"Ni-rich (where Si vacancies cost nothing)": {"Ni": -0.71, "Si": -0.17}, "Si-rich": {"Ni": -1.05, "Si": 0.0}}}, "sites": {"on the Ni site": {"solution energy, eV": {"against pure Ni": {"r²SCAN": 1.57, "PBEsol": 1.67, "RPBE": 1.6, "optB86b-vdW": 1.64}, "Ni-rich (where Si vacancies cost nothing)": {"r²SCAN": 0.86, "PBEsol": 1.67, "RPBE": 1.6, "optB86b-vdW": 1.64}, "Si-rich": {"r²SCAN": 0.52, "PBEsol": 0.31, "RPBE": 0.66, "optB86b-vdW": 0.66}}, "agreement": "r²SCAN, PBEsol, RPBE and optB86b-vdW put its value against pure Ni from 1.57 to 1.67 eV, a spread of 6% of r²SCAN's value.", "in r²SCAN": {"guest's nearest atoms' distances, Å": {"Si": [2.42, 2.42, 2.42, 2.42, 2.42, 2.42, 2.42, 2.42]}, "guest's Bader charge, e": -0.3, "guest's Bader volume, Å³": 16.0, "guest's moment, μB": 0.0, "relaxation volume, Å³": 7.5, "those distances in the perfect crystal, Å": {"Si": [2.33, 2.33, 2.33, 2.33, 2.33, 2.33, 2.33, 2.33]}, "guest's distance from the site, Å": 0.0, "largest move of a host atom, Å": 0.09, "strain energy of the fixed cell, eV": 0.01, "atoms around the guest (x y z from it, Å)": "Si -1.40 -1.40 -1.40; Si 1.40 1.40 1.40; Si -1.40 -1.40 1.40; Si -1.40 1.40 1.40; Si 1.40 -1.40 1.40; Si -1.40 1.40 -1.40; Si 1.40 -1.40 -1.40; Si 1.40 1.40 -1.40"}}, "on the Si site": {"solution energy, eV": {"against pure Si": {"r²SCAN": 1.12, "PBEsol": 1.32, "RPBE": 1.16, "optB86b-vdW": 1.17}, "Ni-rich (where Si vacancies cost nothing)": {"r²SCAN": 0.95, "PBEsol": 0.64, "RPBE": 0.69, "optB86b-vdW": 0.68}, "Si-rich": {"r²SCAN": 1.12, "PBEsol": 1.32, "RPBE": 1.16, "optB86b-vdW": 1.17}}, "agreement": "r²SCAN, PBEsol, RPBE and optB86b-vdW put its value against pure Si from 1.12 to 1.32 eV, a spread of 18% of r²SCAN's value.", "in r²SCAN": {"guest's nearest atoms' distances, Å": {"Ni": [2.5, 2.5, 2.5, 2.5], "Si": [2.63, 2.63, 2.63, 2.63, 2.64, 2.64]}, "guest's Bader charge, e": 0.55, "guest's Bader volume, Å³": 15.0, "guest's moment, μB": 0.65, "relaxation volume, Å³": 3.0, "those distances in the perfect crystal, Å": {"Ni": [2.33, 2.33, 2.33, 2.33], "Si": [2.69, 2.69, 2.69, 2.69, 2.69, 2.69]}, "guest's distance from the site, Å": 0.0, "largest move of a host atom, Å": 0.17, "strain energy of the fixed cell, eV": 0.0, "atoms around the guest (x y z from it, Å)": "Ni -1.45 -1.44 -1.44; Ni -1.44 1.44 1.45; Ni 1.44 1.45 -1.44; Ni 1.44 -1.44 1.45; Si 0.00 0.00 -2.63; Si 2.63 0.00 0.00; Si 0.00 -2.63 0.00; Si 0.00 2.63 0.00; Si -2.64 0.00 0.00; Si 0.00 0.00 2.64"}}, "added, as an interstitial": {"solution energy, eV": {"r²SCAN": 0.32, "PBEsol": -0.03, "RPBE": 0.03, "optB86b-vdW": 0.1}, "agreement": "r²SCAN, PBEsol, RPBE and optB86b-vdW put it from -0.03 to 0.32 eV, a spread of 109% of r²SCAN's value, and differ on its sign.", "in r²SCAN": {"form": "The guest lies off the sites, 2.33 Å from the nearest.", "guest's nearest atoms' distances, Å": {"Si": [2.48, 2.48, 2.48, 2.48, 2.48, 2.48, 2.48, 2.48], "Ni": [2.76, 2.76, 2.76, 2.76, 2.76, 2.76]}, "guest's Bader charge, e": 0.14, "guest's Bader volume, Å³": 13.0, "guest's moment, μB": 0.0, "relaxation volume, Å³": 13.7, "atoms around the guest (x y z from it, Å)": "Si -1.43 -1.43 -1.43; Si -1.43 -1.43 1.43; Si 1.43 -1.43 -1.43; Si -1.43 1.43 -1.43; Si 1.43 -1.43 1.43; Si 1.43 1.43 -1.43; Si -1.43 1.43 1.43; Si 1.43 1.43 1.43; Ni 0.00 2.76 0.00; Ni 0.00 0.00 2.76; Ni 2.76 0.00 0.00; Ni 0.00 0.00 -2.76; Ni -2.76 0.00 0.00; Ni 0.00 -2.76 0.00", "strain energy of the fixed cell, eV": 0.04}}}, "notes_on_the_results": {"doubts": ["The route as an interstitial has doubts, which its own record lists.", "The route by Ni vacancies has doubts, which its own record lists."]}, "run_times": ["r²SCAN relaxation of the perfect supercell, in our DFT code (192 atoms): 103 s on 16 vCPUs (AMD EPYC).", "r²SCAN single points at the full cutoff, on the fine mesh with a search for lower electronic states, and on the coarse mesh, in our DFT code, 5 runs (192 to 193 atoms): 52 to 92 s each on one H100.", "single points in PBEsol, RPBE, optB86b-vdW, in our DFT code, 4 runs (192 to 193 atoms): 13 to 68 s each on one H100.", "relaxations of a reference crystal or molecule in each functional, in our DFT code, 8 runs (1 to 8 atoms): 6 to 19 s each on 8 vCPUs (AMD EPYC).", "a search for single sites' forms with the learned potential PET-MAD-S 1.6, which only proposes structures, 2 runs (192 atoms): 161 to 301 s each on 8 vCPUs (AMD EPYC).", "r²SCAN relaxations of one site, in our DFT code, 2 runs (192 atoms): 220 to 432 s each on 8 vCPUs (AMD EPYC).", "a search for forms and paths with the learned potential PET-MAD-S 1.6, which only proposes structures, 2 runs (193 atoms): 4,335 to 4,998 s each on 16 vCPUs (AMD EPYC).", "a stretch of the search for the lowest path, which is many r²SCAN relaxations and elastic bands, in our DFT code, 3 runs (193 atoms): 495 to 766 s each on one H100.", "a search for forms and paths with the learned potential PET-OMat-S 1.0, which only proposes structures (193 atoms): 2,797 s on 8 vCPUs (Intel Xeon)."]}